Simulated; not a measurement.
{"molecule": "Rh(thd)(CO)2", "what": "The cross section and rate for the ionisation of dicarbonyl(2,2,6,6-tetramethyl-3,5-heptanedionato)rhodium by electrons, with its polarisability, in the gas", "formula": "C13H19O4Rh", "ligands": {"thd": "2,2,6,6-tetramethyl-3,5-heptanedionato", "CO": "carbonyl"}, "about": "Each species is calculated as one molecule in vacuum, in its lowest form found. Molecules are chosen to fill series, and some have never been made.", "series": ["The ions of Rh(CO)2X, in the gas", "The ions of Rh(thd)(CO)ₙ, in the gas"], "method": {"structure": "The lowest form found of the neutral, a singlet, from starts that the learned potential OrbMol-v2 proposed. It was relaxed in ωB97X-D3(BJ), in PySCF.", "cross_section": "The binary-encounter-Bethe (BEB) model of Kim and Rudd (Phys. Rev. A 50, 3954), a formula with no fitted constant, on the binding and kinetic energies of Hartree–Fock orbitals from PySCF 2.15.1. Those are in def2-TZVP. The level with the largest share (99%) of the orbital that ωB97X-D3(BJ)'s ion lacks is moved to ωB97M-V's vertical ionisation energy, as is any that lies above that, and the others keep Hartree–Fock's energies, which are often too deep. The rates depend strongly on those levels, so they're rougher than the peak. It's the total over all the ions that a collision gives, but leaves out excitation followed by autoionisation. Orbitals of like energies are listed together. Atoms beyond Ne have that basis uncontracted, and SBKJC core potentials, after Huo and Kim (Chem. Phys. Lett. 319, 576). Ionisation from those cores is left out.", "on_G₀W₀'s_levels": "The same sum, on ωB97X-D3(BJ)'s orbitals in that basis, with their binding energies from PySCF's G₀W₀ (density-fitted, by analytic continuation), and with no level moved. Each estimates a band of the photoelectron spectrum, without spin–orbit coupling, though beyond about 20 eV a real band often breaks up into satellites. Levels that DFT puts deeper than 40 eV only keep DFT's energies, and are marked so. A level's make-up is Löwdin's, in the free atoms' orbitals.", "dipole_and_polarisability": "ωB97M-V without its VV10 term, in PySCF, with all electrons in x2c-TZVPPall and diffuse functions. The polarisability is the electronic part alone, from the dipole in small static fields."}, "checks_against_measurements": ["On 1 measured peak cross section of a transition metal's compound, BEB on Hartree–Fock's levels is off by 0.30 Å² (2.0%), but that is too few to judge. BEB on G₀W₀'s levels is off by 9.7%.", "The rates, and the cross sections away from the peak, aren't checked.", "On 23 measured first photoelectron bands of transition metals' compounds (mostly closed shells), G₀W₀ is off by a mean of 0.25 eV (2.6%) and at most 0.7 eV, which passes the limit of 5% that was set beforehand. Their deeper levels aren't checked.", "On 16 measured polarisabilities (of hydrides, halides, three metallocenes and OsO4), ωB97M-V is off by a mean of 0.31 Å³ (3.6%), which passes the limit of 6% that was set beforehand, as do its trends. It had no case like this one, so this counts as unchecked."], "vertical_ionisation_energy_eV": {"ωB97M-V": 8.15, "PBE0-D3(BJ)": 8.08, "r²SCAN-D4": 8.04, "B2GP-PLYP-D3(BJ)": 8.43}, "Hartree–Fock_orbitals_[binding_eV,kinetic_eV,electrons]": [[9.0, 41.5, 2], [9.9, 65.8, 2, "moved to the ionisation energy"], [10.9, 68.5, 4], [11.2, 53.7, 2], [11.6, 69.9, 2], [12.8, 37.3, 8], [12.8, 47.9, 2], [14.0, 29.0, 2], [14.1, 35.9, 6], [14.2, 41.9, 2], [14.3, 32.6, 2], [14.7, 29.8, 2], [15.0, 37.9, 2], [15.5, 36.8, 4], [15.8, 34.2, 2], [16.0, 28.3, 2], [16.5, 28.4, 6], [17.1, 55.4, 2], [17.4, 34.9, 2], [17.7, 52.2, 8], [18.2, 43.3, 2], [18.7, 39.1, 2], [18.7, 52.0, 2], [19.9, 42.4, 2], [19.9, 52.1, 2], [22.0, 48.3, 2], [22.0, 70.3, 2], [22.5, 56.4, 2], [24.0, 45.4, 2], [25.4, 35.0, 8], [27.9, 42.6, 2], [30.1, 37.6, 4], [37.4, 69.9, 4], [41.2, 77.7, 4], [64.5, 64.8, 6], [102.0, 43.2, 2], [306.5, 436.0, 26], [560.6, 794.4, 8]], "BEB_cross_section_Å²": {"10 eV": 0.387, "12 eV": 1.15, "15 eV": 3.68, "20 eV": 11.0, "30 eV": 23.4, "50 eV": 34.8, "70 eV": 38.1, "100 eV": 38.1, "200 eV": 31.4, "500 eV": 19.0, "1000 eV": 11.7}, "its_peak": {"eV": 84, "Å²": 38.5}, "BEB_rate_coefficient_for_Maxwellian_electrons_m³_per_s": {"kT = 2 eV": {"value": 7.4e-16, "with_the_methods'_highest_and_lowest_ionisation_energies": [7e-16, 7.6e-16]}, "kT = 3 eV": {"value": 5.9e-15, "with_the_methods'_highest_and_lowest_ionisation_energies": [5.7e-15, 6e-15]}, "kT = 5 eV": {"value": 4.1e-14, "with_the_methods'_highest_and_lowest_ionisation_energies": [4e-14, 4.1e-14]}, "kT = 10 eV": {"value": 2.3e-13, "with_the_methods'_highest_and_lowest_ionisation_energies": [2.3e-13, 2.3e-13]}}, "on_G₀W₀'s_levels": {"G₀W₀_levels_[binding_eV,kinetic_eV,electrons,make-up]": [[8.2, 64.8, 2, "75% Rh 4d"], [8.4, 49.4, 2, "50% C 2p, 36% O 2p"], [9.1, 70.8, 2, "77% Rh 4d"], [9.5, 62.1, 2, "67% Rh 4d, 23% C 2p"], [9.8, 57.9, 2, "45% O 2p, 43% C 2p"], [9.8, 70.6, 2, "48% Rh 4d, 37% O 2p"], [11.2, 55.2, 2, "32% C 2p, 27% Rh 4d"], [11.9, 37.0, 8, "71% C 2p, 21% H 1s"], [12.7, 44.0, 2, "46% C 2p, 28% O 2p"], [13.0, 33.8, 2, "51% C 2p, 35% H 1s"], [13.0, 37.6, 4, "48% C 2p, 30% H 1s"], [13.2, 29.7, 2, "57% C 2p, 40% H 1s"], [13.3, 33.0, 2, "53% C 2p, 32% H 1s"], [13.7, 29.9, 2, "59% C 2p, 35% H 1s"], [13.7, 35.8, 2, "46% C 2p, 28% H 1s"], [14.1, 36.0, 2, "47% C 2p, 28% O 2p"], [14.2, 40.8, 2, "48% C 2p, 23% H 1s"], [14.4, 33.3, 2, "53% C 2p, 23% O 2p"], [15.0, 29.3, 4, "65% C 2p, 26% H 1s"], [15.2, 29.7, 4, "66% C 2p"], [15.4, 57.0, 2, "54% O 2p, 23% C 2p"], [15.6, 51.0, 2, "32% C 2p, 29% O 2p"], [15.8, 37.6, 2, "58% C 2p"], [15.9, 52.1, 6, "58% O 2p, 32% C 2p"], [16.3, 48.7, 2, "46% O 2p, 39% C 2p"], [16.6, 54.4, 2, "40% O 2p, 31% C 2p"], [16.7, 34.8, 2, "54% C 2p"], [17.4, 55.0, 2, "47% O 2p, 20% C 2p"], [17.6, 43.1, 2, "45% C 2p, 23% C 2s"], [19.0, 69.1, 2, "46% O 2p, 22% C 2s"], [19.2, 56.9, 2, "30% O 2p, 26% C 2s"], [19.5, 44.4, 2, "33% C 2p, 26% C 2s"], [20.9, 46.2, 2, "38% C 2p, 32% C 2s"], [22.4, 35.9, 8, "47% C 2s, 32% H 1s"], [23.7, 43.5, 2, "50% C 2s, 33% C 2p"], [25.8, 38.4, 4, "60% C 2s"], [31.4, 70.5, 4, "57% O 2s"], [34.9, 78.8, 4, "57% O 2s"], [56.2, 65.6, 2, "100% Rh 4p", "DFT's"], [57.4, 65.1, 4, "98% Rh 4p", "DFT's"], [90.4, 43.9, 2, "96% Rh 4s", "DFT's"], [280.5, 435.5, 26, "99% C 1s", "DFT's"], [524.2, 793.7, 8, "100% O 1s", "DFT's"]], "BEB_cross_section_Å²": {"10 eV": 0.643, "12 eV": 2.06, "15 eV": 6.08, "20 eV": 15.5, "30 eV": 29.9, "50 eV": 42.1, "70 eV": 45.1, "100 eV": 44.5, "200 eV": 36.1, "500 eV": 21.6, "1000 eV": 13.2}, "its_peak": {"eV": 78, "Å²": 45.3}, "BEB_rate_coefficient_for_Maxwellian_electrons_m³_per_s": {"kT = 2 eV": 1.2e-15, "kT = 3 eV": 9.1e-15, "kT = 5 eV": 5.8e-14, "kT = 10 eV": 3e-13}, "agreement": "Its first level, at 8.19 eV, is within 1% of ωB97M-V's vertical ionisation energy without its spin–orbit shift. Its peak is 18% above that on Hartree–Fock's levels, and its rate at kT = 3 eV is 55% above theirs."}, "in_ωB97M-V": {"dipole_moment_D": 2.57, "mean_polarisability_Å³": 31.1}, "atoms_in_ωB97X-D3(BJ)_Å": "Rh 0.000 0.000 0.000; C 0.875 -4.381 -1.576; C 0.112 -3.491 -2.575; C -0.921 -4.342 -3.323; C 1.099 -2.883 -3.589; C -0.509 -2.330 -1.779; O 0.353 -1.622 -1.163; C -1.897 -2.116 -1.764; C -2.555 -1.088 -1.068; C -4.086 -0.944 -1.117; C -4.402 0.454 -1.681; C -4.773 -2.006 -1.983; C -4.607 -1.052 0.328; O -1.986 -0.203 -0.351; H 1.369 -5.208 -2.112; H 0.189 -4.817 -0.832; H 1.642 -3.803 -1.042; H -1.483 -3.749 -4.061; H -1.639 -4.814 -2.634; H -0.403 -5.147 -3.867; H 1.868 -2.288 -3.078; H 0.575 -2.231 -4.306; H 1.595 -3.686 -4.157; H -2.511 -2.801 -2.336; H -4.025 0.557 -2.711; H -5.492 0.613 -1.698; H -3.942 1.238 -1.064; H -5.862 -1.837 -1.969; H -4.442 -1.957 -3.032; H -4.590 -3.024 -1.606; H -5.700 -0.916 0.344; H -4.379 -2.042 0.757; H -4.149 -0.285 0.968; C -0.357 1.486 1.060; O -0.610 2.393 1.702; C 1.828 0.162 0.303; O 2.953 0.235 0.469", "run_times": ["ωB97X-D3(BJ) relaxations of a neutral species, with its vibrations, and its single points in four functionals and with spin–orbit coupling, and its ions at that structure, its Hartree–Fock orbitals and its dipole in small fields, in PySCF (37 atoms): 3,324 s on 32 vCPUs (Intel Xeon).", "ωB97X-D3(BJ) single points of a neutral and its cation, with the neutral's Hartree–Fock orbitals and G0W0 levels, in PySCF (37 atoms): 1,250 s on 32 vCPUs (AMD EPYC)."]}